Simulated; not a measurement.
{"formula": "LaVO4", "space_group": "P2_1/c", "property": "relaxed structure and ground state", "method": {"name": "B3LYP", "program": "dft", "in_general": "The crystal is relaxed with density functional theory in a plane-wave PAW code, using B3LYP, a hybrid functional that was fitted to molecules, with a fifth of exact exchange, with spin. DFT starts from a learned potential's guess (PET-MAD or PET-OMat) where that lies near the starting structure, and from the starting structure too where the guess goes far. A few collinear magnetic orders are tried wherever a moment survives, and the relaxation keeps the starting symmetry unless such an order lowers it. All this is at 0 K, for perfectly ordered crystals, without zero-point energy, spin–orbit coupling, a Hubbard U or long-range dispersion forces. Here r²SCAN relaxes each crystal first and searches its magnetic orders. B3LYP then relaxes it again on a coarser k-mesh, and its energy is corrected to the usual mesh by the change that r²SCAN shows between the two. In HSE06, where we tested it, that leaves an error of about 2 meV per atom in an insulator, and up to 20 in a metal. Where both functionals give a crystal no moments and a gap of over 0.15 eV, and r²SCAN shows that the coarser mesh displaces its structure, that is corrected in the same way."}, "structure": {"cell": {"a": 6.8, "b": 7.358, "c": 8.487, "beta": 125.67}, "sites": [["La", "4e", 0.1825, 0.1531, 0.2789], ["V", "4e", 0.3114, 0.6615, 0.1992], ["O", "4e", 0.1156, 0.6586, 0.6143], ["O", "4e", 0.1765, 0.0024, 0.7507], ["O", "4e", 0.3459, 0.5995, 0.0245], ["O", "4e", 0.398, 0.2153, 0.1176]], "relaxed_in": "B3LYP", "starting_structure": "a measured one from the Crystallography Open Database", "before_relaxation": {"space_group": "P2_1/c", "cell": {"a": 6.725, "b": 7.283, "c": 8.399, "beta": 125.8}, "sites": [["La", "4e", 0.1726, 0.1572, 0.2762], ["V", "4e", 0.3143, 0.6648, 0.1992], ["O", "4e", 0.1102, 0.6564, 0.6143], ["O", "4e", 0.1829, 0.0021, 0.7554], ["O", "4e", 0.3413, 0.605, 0.0171], ["O", "4e", 0.3902, 0.2205, 0.1179]]}}, "values": {"volume_Å3_per_atom": 14.37, "density_g_per_cm3": 4.89, "band_gap_eV": 5.45, "least_direct_gap_eV": 5.53, "magnetic_order": "none"}, "measured": ["Measured at an unlisted temperature: a = 6.725 Å, b = 7.283 Å, c = 8.399 Å and β = 125.80° (Journal of Applied Crystallography, 2010; COD 2300278). The relaxed volume is 3.4% larger. In the measured cell, the relaxed fractional coordinates put every atom within 0.07 Å of its measured place."], "notes_on_the_results": {"notes": ["Relaxed LaVO₄: space group P2_1/c, 24 atoms in the primitive cell, 14.37 Å³ per atom, 4.89 g/cm³", "Neighbours: La has 9 O at 2.52 to 3.00 Å [1 more O at 3.47 Å]. V has 4 O at 1.69 to 1.72 Å [VO₄ tetrahedron, angles 101 to 116°]. O1 has 1 V at 1.71 Å and 3 La (1 at 2.58, 1 at 2.71 and 1 at 3.00 Å). O2 has 1 V at 1.72 Å and 2 La at 2.54 and 2.57 Å. O3 has 1 V at 1.69 Å and 2 La at 2.52 and 2.64 Å. O4 has 1 V at 1.70 Å and 2 La at 2.54 and 2.56 Å. The shortest La–V distance is 3.34 Å.", "Formation energy: −3.330 eV per atom, from double hcp La (space group P6_3/mmc), bcc V (space group Im-3m) and O₂ molecules.", "Magnetism: no moments.", "r²SCAN had relaxed the crystal to 13.93 Å³ per atom.", "Band gap (B3LYP): 5.45 eV, indirect, from the zone-boundary point k = (0.5, 0, 0) to a point near k = (0.48, 0.33, 0.01). At their nearest, the two edges' k-points lie 0.29 Å⁻¹ apart. The least direct gap is 5.53 eV, at a point near k = (0.33, 0.11, 0.2). On this structure r²SCAN's gap is 3.95 eV, and its least direct gap is 4.02 eV. Here k is in the reciprocal axes of the conventional cell."]}, "run_times": {"this_calculation": ["The learned potential PET-OMat, first guess at the structure, which DFT may not use (24 atoms): 13 s on 4 vCPUs (AMD EPYC).", "r²SCAN single point, 3 runs (24 atoms): from 12 s (36 k-points, spin-polarised) to 16 s (120 k-points) on 16 vCPUs (AMD EPYC), summing to 40 s.", "r²SCAN single point (24 atoms, 12 k-points): 8 s on 4 vCPUs (AMD EPYC).", "r²SCAN relaxation (24 atoms, 36 k-points, 6 steps): 10 s on 16 vCPUs (AMD EPYC).", "B3LYP relaxation (24 atoms, 12 k-points, 6 steps): 48 s on 16 vCPUs (AMD EPYC).", "r²SCAN single point with band energies, 2 runs (24 atoms, 30 k-points): 10 s (bands at 90 k-points) and 10 s (bands at 57 k-points) on 16 vCPUs (AMD EPYC).", "B3LYP single point with band energies (24 atoms, 20 k-points, bands at 4 k-points): 29 s on 16 vCPUs (AMD EPYC).", "Together these used 41 vCPU-minutes."]}}